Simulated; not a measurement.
{"formula": "AgMo6Se8", "space_group": "R-3", "property": "phonon-limited electrical resistivity", "method": {"name": "An attempt at harmonic phonons and their coupling to the electrons by linear response in r²SCAN, without spin–orbit coupling", "program": "dft", "known_error": "In our tests, several metals that have been made had an imaginary phonon in PBEsol, and of the 48 that didn't, three had one in r²SCAN."}, "caution": "The crystal's structure or ground state is in some doubt; see the notes after the results.", "structure": {"cell": {"a": 9.807, "c": 11.345}, "sites": [["Ag", "3a", 0, 0, 0], ["Mo", "18f", 0.0151, 0.1645, 0.4017], ["Se", "6c", 0, 0, 0.2244], ["Se", "18f", 0.0118, 0.3785, 0.253]], "relaxed_in": "r²SCAN", "starting_structure": "a calculated one from the Materials Project"}, "values": {"resistivity_300K_microohm_cm": null}, "ground_state": {"method": "r²SCAN", "program": "dft", "energy_above_hull_meV_per_atom": 41, "magnetic_order": "none", "kind_of_order_is_decided_in_this_method": false}, "notes_on_the_results": {"notes": ["No value is given. In r²SCAN it has an imaginary harmonic phonon, of 2.8i meV at Γ. The crystal may distort, or be held by its atoms' own motion, or the functional may be wrong. A mode this small can also come from too few k-points. Over the two modes of that frequency, Ag has 89% of the atoms' mean square displacement. That displacement is 100% in the plane of a and b. Of the mean square motion between Ag and its nearest neighbours (Se), nearly all is across the bonds.", "The remaining notes are on the crystal's structure and ground state.", "The magnetic order is undecided, since the lowest states are too close to rank with confidence."]}, "run_times": {"this_property": ["r²SCAN single point (15 atoms, 32 k-points): 10 s on 4 vCPUs (Intel Xeon).", "r²SCAN single point (15 atoms, 275 k-points): 6 s on 16 vCPUs (AMD EPYC).", "r²SCAN relaxation (15 atoms, 128 k-points, 4 steps): 17 s on 16 vCPUs (AMD EPYC).", "r²SCAN DFPT electron–phonon coupling with its ground state, Boltzmann resistivity and Eliashberg equations, stopped early after an imaginary phonon (15 atoms, 108 k-points, 4-point q-mesh): 1.9 min on 60 vCPUs (AMD EPYC).", "Together these used 2.0 vCPU-hours."]}}